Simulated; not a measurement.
{"formula": "Li5NiMn2O8", "space_group": "C2/m", "property": "band gap", "method": {"name": "HSE06, without phonons or spin–orbit coupling", "program": "dft", "known_error": "In our tests on 44 magnetic insulators of 3d metals, HSE06 missed the measured gap, mostly an edge of absorption, by 0.7 eV on average, and was usually too wide."}, "notes": ["Whether the gap is direct is left open, since the calculated cell is nearly 2 copies of a smaller one, whose bands it folds together.", "Excitations within a partly filled d shell can absorb light far below this gap.", "The remaining notes are on the crystal's structure and ground state.", "r²SCAN+U can choose the wrong magnetic order, or give one to a crystal that really has none."], "caution": "The crystal's structure or ground state is in some doubt; see the notes after the results.", "values": {"band_gap_eV": 2.7, "gap_type": null, "least_direct_gap_eV": null, "sizes_of_the_largest_moments_within_atomic_spheres_μB": {"Mn": 2.63, "Ni": 0.95}}, "structure": {"cell": {"a": 9.967, "b": 5.638, "c": 5.701, "beta": 124.48}, "sites": [["Li", "2a", 0, 0, 0], ["Li", "2b", 0, 0.5, 0], ["Li", "2c", 0, 0, 0.5], ["Li", "4e", 0.25, 0.25, 0], ["Ni", "2d", 0, 0.5, 0.5], ["Mn", "4f", 0.25, 0.25, 0.5], ["O", "4i", 0.2421, 0, 0.2636], ["O", "4i", 0.2501, 0, 0.7266], ["O", "8j", 0.0191, 0.2631, 0.2838]], "relaxed_in": "r²SCAN+U (U = 2.4 eV on Ni and 1.7 eV on Mn)", "starting_structure": "a calculated one from the Materials Project"}, "ground_state": {"method": "r²SCAN+U", "program": "dft", "energy_above_hull_meV_per_atom": 34, "band_gap_eV": 1.14, "magnetic_order": "ferromagnetic", "kind_of_order_is_decided_in_this_method": false}, "notes_on_the_results": {"notes": ["The remaining notes are on the crystal's structure and ground state.", "The magnetic order is undecided, since the lowest states are too close to rank with confidence.", "The gap depends on the order: in r²SCAN+U and on the same k-points, another state, with opposed spins and no net moment, has a gap that is 0.32 eV wider."]}, "run_times": {"this_property": ["HSE06 single point with band energies (16 atoms, 60 k-points, bands at 6 k-points, spin-polarised): 21 s on 16 vCPUs (AMD EPYC 9R45)."]}}